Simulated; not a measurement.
{"formula": "Tl2NpO2F4", "space_group": "C2/m", "property": "band gap", "method": {"name": "HSE06, without phonons or spin–orbit coupling", "program": "dft", "known_error": "We have no test on such magnets, and in our tests on four magnetic dioxides of actinides HSE06 missed the measured gap by 0.3 eV on average."}, "notes": ["Spin–orbit coupling, which is left out, may narrow this gap.", "In our tests on 202 insulators with thallium, it took 0.15 eV off the gap in the median, and up to 1.0.", "Coordinates of k are in the reciprocal axes of the conventional cell.", "The remaining notes are on the crystal's structure and ground state.", "A partly filled 5f shell has several states in r²SCAN, and a calculation can end in one that is up to 0.1 eV per atom above the lowest, with another gap and another ranking of the magnetic orders.", "The ground state's moments on neptunium are the spins alone, without the orbital moments that spin–orbit coupling brings. The real moments on neptunium, and their order, may be quite different, or they may vanish.", "r²SCAN puts the filled 5f levels of neptunium too high and the empty ones too low, so the real gap may be much wider than r²SCAN's, as it was by 1.5 to 2 eV in our tests of three dioxides.", "r²SCAN can choose the wrong magnetic order, or give one to a crystal that really has none."], "caution": "The crystal's structure or ground state is in some doubt; see the notes after the results.", "structure": {"cell": {"a": 10.507, "b": 6.337, "c": 4.82, "beta": 91.85}, "sites": [["Tl", "4i", 0.3374, 0, 0.6637], ["Np", "2a", 0, 0, 0], ["O", "4i", 0.1381, 0, 0.2285], ["F", "8j", 0.0874, 0.2525, 0.7635]], "relaxed_in": "r²SCAN", "starting_structure": "a calculated one from the Alexandria database"}, "values": {"band_gap_eV": 3.9, "gap_type": "direct", "valence_top_at": "zone-boundary point k = (0.5, 0.5, −0.5)", "conduction_bottom_at": "zone-boundary point k = (0.5, 0.5, −0.5)", "least_direct_gap_eV": 3.9, "band_gap_with_spin_orbit_eV": null, "sizes_of_the_largest_moments_within_atomic_spheres_μB": {"Np": 0.82}}, "ground_state": {"method": "r²SCAN", "program": "dft", "energy_above_hull_meV_per_atom": 0, "band_gap_eV": 1.65, "band_gap_with_spin_orbit_eV": 1.27, "magnetic_order": "ferromagnetic", "kind_of_order_is_decided_in_this_method": false}, "notes_on_the_results": {"notes": ["Both edges belong to the majority spin.", "The valence bands are as high at the zone-boundary point k = (1, 0, −0.5), to within 0.01 eV.", "HSE06 with spin–orbit coupling isn't set up here for magnets. The change that the coupling makes in r²SCAN would leave a gap of 3.52 eV, but what it does to this partly filled shell there needn't hold in HSE06.", "The remaining notes are on the crystal's structure and ground state.", "The magnetic order is undecided, since the lowest states are too close to rank with confidence."]}, "run_times": {"this_property": ["HSE06 single point with band energies, 2 runs (9 atoms, 50 k-points, bands at 6 k-points, spin-polarised): 1.7 to 2.7 min each on 16 vCPUs.", "PBEsol+U single point, 2 runs (9 atoms, 18 k-points, spin-polarised): 9 to 10 s each on 4 vCPUs (Intel Xeon).", "PBEsol+U search for the lowest filling of the orbitals (9 atoms, 18 k-points, spin-polarised, light settings): 19 s on 4 vCPUs (Intel Xeon).", "Together these used 73 vCPU-minutes."]}}